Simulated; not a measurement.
{"formula": "SiO2", "space_group": "Cc", "property": "band gap", "method": {"name": "HSE06, without phonons or spin–orbit coupling, but for the values that name the coupling", "program": "dft"}, "notes": ["The remaining notes are on the crystal's structure and ground state.", "A real form can lie above another if it is made at high pressure or temperature. DFT can also misrank two forms, as r²SCAN puts rutile above anatase, and hcp Co above bcc."], "caution": "The crystal's structure or ground state is in some doubt; see the notes after the results.", "structure": {"cell": {"a": 18.546, "b": 5.013, "c": 23.824, "beta": 105.89}, "sites": [["Si", "4a", 0, 0.0393, 0], ["Si", "4a", 0.0224, 0.4466, 0.2408], ["Si", "4a", 0.0267, 0.0542, 0.8155], ["Si", "4a", 0.0955, 0.4615, 0.5345], ["Si", "4a", 0.1437, 0.4416, 0.6708], ["Si", "4a", 0.1815, 0.0621, 0.3987], ["Si", "4a", 0.2242, 0.4374, 0.9765], ["Si", "4a", 0.2432, 0.0587, 0.1988], ["Si", "4a", 0.2998, 0.0404, 0.8334], ["Si", "4a", 0.3724, 0.0477, 0.6404], ["Si", "4a", 0.38, 0.4524, 0.0666], ["Si", "4a", 0.3951, 0.4584, 0.3727], ["O", "4a", 0.0314, 0.141, 0.2627], ["O", "4a", 0.0312, 0.3386, -0.0017], ["O", "4a", 0.0351, 0.3594, 0.7967], ["O", "4a", 0.0709, 0.1607, 0.514], ["O", "4a", 0.084, 0.4943, 0.7068], ["O", "4a", 0.0926, 0.0101, 0.3739], ["O", "4a", 0.1037, 0.4986, 0.6029], ["O", "4a", 0.1751, 0.4761, 0.0224], ["O", "4a", 0.1711, 0.1354, 0.6801], ["O", "4a", 0.1957, 0.3652, 0.4215], ["O", "4a", 0.2167, 0.1345, 0.9529], ["O", "4a", 0.2153, 0.3647, 0.194], ["O", "4a", 0.2201, 0.0163, 0.3463], ["O", "4a", 0.2916, 0.0007, 0.7649], ["O", "4a", 0.2943, 0.0117, 0.155], ["O", "4a", 0.3108, 0.4981, 0.0093], ["O", "4a", 0.3245, 0.3426, 0.8523], ["O", "4a", 0.3637, 0.1575, 0.371], ["O", "4a", 0.3732, 0.3522, 0.6187], ["O", "4a", 0.3807, 0.1479, 0.0887], ["O", "4a", 0.4398, -0.0013, 0.1985], ["O", "4a", 0.4428, 0.469, 0.9379], ["O", "4a", 0.4469, 0.4888, 0.3287], ["O", "4a", 0.4573, 0.4875, 0.5503]], "relaxed_in": "r²SCAN", "starting_structure": "a measured one from the Crystallography Open Database"}, "values": {"band_gap_eV": 7.52, "gap_type": "direct", "valence_top_at": "Γ", "conduction_bottom_at": "Γ", "least_direct_gap_eV": 7.52, "band_gap_with_spin_orbit_eV": 7.52}, "measured": ["Measured on SiO2 (quartz, P3121): band gap 9.0 eV (approximate).", "Measured on SiO2 (phase not stated): band gap 9.0 eV (300 K).", "Measured on SiO2 (phase not stated): band gap 9.0 eV (indirect).", "Measured on SiO2 (P42/mnm): optical gap 8.75 eV (single crystal, 290 K, optical absorption threshold)."], "ground_state": {"method": "r²SCAN", "program": "dft", "energy_above_hull_meV_per_atom": 7, "band_gap_eV": 6.36, "magnetic_order": "none"}, "notes_on_the_results": {"notes": ["Spin–orbit coupling doesn't change the gap in r²SCAN on this structure, and so is taken not to change HSE06's.", "The remaining notes are on the crystal's structure and ground state.", "The crystal lies 7 meV per atom above another structure of this formula, a measured one (COD 9005017) in space group P3_221."], "on_the_method": {"known_error": "In our tests on 19 crystals other than halides to which it gave over 6 eV, HSE06 missed the measured gap, mostly an edge of absorption, by 0.65 eV on average, and was usually too narrow."}}, "run_times": {"this_property": ["HSE06 single point with band energies (72 atoms, 12 k-points, bands at 3 k-points): 95 s on 32 vCPUs (AMD EPYC).", "r²SCAN+SOC single point with band energies (72 atoms, 12 k-points, with a search for the band edges over many further k-points): 7.5 min on 16 vCPUs (AMD EPYC).", "Together these used 2.8 vCPU-hours.", "Of these, the runs added for a study of the band edges with spin–orbit coupling (methods run: r²SCAN+SOC) used 2.0 vCPU-hours.", "A calculation may also rest on runs that weren't added for it."]}}